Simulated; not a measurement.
{"formula": "SrSn4Te5", "space_group": "Immm", "property": "surface energy and band edges", "of": {"face": "(1 0 3)", "termination": "SnTe, with SnTe at 0.81 Å and SrTe at 1.55 Å beneath it as cut"}, "method": {"name": "r²SCAN+rVV10 on a slab, with HSE06 for the band edges that are marked so", "program": "dft", "known_error": "In our tests on ten faces, ionisation energies were on average 0.4 eV off in HSE06 and 0.8 in r²SCAN, and up to 1.1 and 1.7 too low (MgO), and seven faces' affinities 0.3 and 0.4 eV off on average, and up to 0.9 and 1.2; the surface energy is untested."}, "notes": ["The cut breaks 9.4 Sn–Te (3.16 to 3.23 Å) and 2.4 Sr–Te (3.30 Å) bonds per nm², for the two new faces together.", "The slab is bare and stoichiometric. A learned potential (PET-OMat) chose its cut and starting positions, from which r²SCAN+rVV10 relaxed it, with its middle held. A reconstruction may have been missed.", "The remaining notes are on the crystal's structure and ground state.", "The ground state's two gaps alone don't show whether spin–orbit coupling has inverted the bands.", "Without spin–orbit coupling, a narrow gap in r²SCAN+rVV10 of a compound of Sb, Te, Hg or Tl can be too wide as well as too narrow.", "With spin–orbit coupling a gap in r²SCAN+rVV10 is usually too narrow, unless the bands are inverted, so it needn't be nearer the real one than the gap without."], "caution": "Some of these results are doubtful; see the notes after them.", "structure": {"cell": {"a": 4.526, "b": 6.401, "c": 22.737}, "sites": [["Sr", "2a", 0, 0, 0], ["Sn", "4i", 0, 0, 0.2024], ["Sn", "4i", 0, 0, 0.3989], ["Te", "2d", 0.5, 0, 0.5], ["Te", "4j", 0.5, 0, 0.1054], ["Te", "4j", 0.5, 0, 0.3013]], "relaxed_in": "r²SCAN+rVV10", "starting_structure": "a calculated one from the Alexandria database", "slab": {"atoms": 50, "thickness_A": 19.4, "surface_cell": {"a": 6.4, "b": 13.62, "gamma": 103.6}}}, "values": {"surface_energy_J_per_m2": 0.36, "ionisation_energy_eV": 4.03, "electron_affinity_eV": 3.52, "ionisation_energy_hse06_eV": 4.1, "electron_affinity_hse06_eV": 3.41, "gap_at_face_eV": 0.5, "tensile_surface_stress_averaged_over_directions_N_per_m": -0.2, "outer_atoms_move_out_from_slab_middle_A": {"Sn": -0.25, "Te": -0.07}}, "ground_state": {"method": "r²SCAN+rVV10", "program": "dft", "energy_above_hull_meV_per_atom": 28, "magnetic_order": "none"}, "notes_on_the_results": {"notes": ["The final run, on a finer mesh than the relaxation's, leaves forces of up to 0.08 eV/Å, so the moves are rough.", "The values leave out spin–orbit coupling, which takes the crystal's gap from 0.50 to 0.32 eV, and can move both band edges. If it inverts the bands, the real face may have states that cross the gap.", "Another cut of this face gives 0.39 J/m²."]}, "run_times": {"this_property": ["The learned potential PET-OMat, first guess at the structure, which DFT may not use (10 atoms): 10 s on 4 vCPUs (AMD EPYC).", "The learned potential PET-OMat, screening and relaxations of candidate slabs, 3 runs (at most 128 atoms): from 84 s (1 face) to 5.4 min (14 faces) on 16 vCPUs (AMD EPYC), summing to 8.4 min.", "r²SCAN+rVV10 relaxation in a fixed cell, 8 runs (cell with vacuum): from 44 s (40 atoms, 8 k-points, 4 steps) to 4.3 min (100 atoms, 4 k-points, 6 steps) on 16 vCPUs, summing to 15 min.", "r²SCAN+rVV10 single point, 15 runs: from 7 s (10 atoms, 110 k-points) to 4.6 min (80 atoms, 12 k-points, cell with vacuum) on 16 vCPUs, summing to 17 min.", "r²SCAN+rVV10 single point (10 atoms, 135 k-points): 30 s on 4 vCPUs (Intel Xeon).", "r²SCAN+rVV10 single point with band energies, 4 runs (cell with vacuum): from 2.5 min (50 atoms, 15 k-points, bands at 17 k-points) to 8.5 min (80 atoms, 12 k-points, bands at 14 k-points) on 16 vCPUs (Intel Xeon), summing to 22 min.", "r²SCAN+rVV10 single point with band energies (10 atoms, 64 k-points, bands at 1 k-point): 17 s on 4 vCPUs (Intel Xeon).", "HSE06 single point with band energies (10 atoms, 64 k-points, bands at 8 k-points): 31 s on 16 vCPUs (AMD EPYC).", "HSE06 single point, 4 runs (cell with vacuum): from 3.3 min (60 atoms, 3 k-points) to 11 min (60 atoms, 4 k-points) on 16 vCPUs, summing to 23 min.", "Together these used 23 vCPU-hours.", "These runs were for 4 cuts of its faces together."]}}